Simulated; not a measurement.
{"formula": "KBaHI2", "space_group": "P4/nmm", "property": "Bader charges", "method": {"name": "r²SCAN+rVV10, with Bader's analysis of the density", "program": "our DFT code", "known_error": "In our tests on over 100 crystals, our DFT code's and VASP's mean charges of an element differed by 0.01 e in the median, and by about 0.3 e at most, in perchlorates, where our DFT code's match a calculation with all the electrons."}, "notes": ["A Bader charge is not an oxidation state: in a salt it's usually smaller, and in an alloy it also counts how the atoms share the space.", "Our own script averages the atoms' charges, and gives any maximum of the density on a bond between two like atoms of a non-metal or metalloid to those atoms.", "The values leave out spin–orbit coupling.", "The remaining notes are on the crystal's structure and ground state.", "The gap in r²SCAN+rVV10 is typically 20 to 30% too narrow, by our tests."], "structure": {"origin_choice": 2, "cell": {"a": 4.796, "c": 14.807}, "sites": [["K", "2c", 0.25, 0.25, 0.397], ["Ba", "2c", 0.25, 0.25, 0.9122], ["H", "2a", 0.75, 0.25, 0], ["I", "2c", 0.25, 0.25, 0.1688], ["I", "2c", 0.25, 0.25, 0.634]], "relaxed_in": "r²SCAN+rVV10", "starting_structure": "a calculated one from the Alexandria database"}, "values": {"mean_charges_e": {"K": 0.81, "Ba": 1.48, "H": -0.71, "I": -0.79}, "mean_basin_volumes_Å3": {"K": 21.9, "Ba": 28.0, "H": 12.4, "I": 54.0}}, "ground_state": {"method": "r²SCAN+rVV10", "program": "our DFT code", "energy_above_hull_meV_per_atom": 27, "magnetic_order": "none"}, "run_times": {"this_property": ["Our DFT code, r²SCAN+rVV10 single point with Bader charges (10 atoms, 128 k-points): 23 s on 4 vCPUs (Intel Xeon)."]}}